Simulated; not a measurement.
{"formula": "LiNbO2", "space_group": "P6_3/mmc", "property": "vacancy", "of": {"defect": "Nb vacancy", "charge": 0}, "method": {"name": "r²SCAN supercell, relaxed in a fixed cell", "program": "dft", "known_error": "In 25 pure metals the vacancy's energy was 0.3 eV from the measured one on average and up to 1.1 eV off, and five vacancies other than O's in compounds with a gap were 0.2 to 1.1 eV too low; no alloy or metallic compound was checked, and of magnetic compounds only two oxides, whose O vacancies were 0.3 and 0.9 eV too high."}, "notes": ["It is in a supercell of 96 atoms that repeats every 10.1 Å.", "In the compound the chemical potential of Nb is at most its element's, and wherever it is lower, the vacancy costs less by as much.", "Only the neutral defect was calculated, though in a crystal with a gap a charged one may cost less.", "The remaining notes are on the crystal's structure and ground state.", "The gap in r²SCAN is typically 20 to 30% too narrow, by our tests."], "caution": "Some of these results are doubtful; see the notes after them.", "structure": {"cell": {"a": 2.903, "c": 10.436}, "sites": [["Li", "2a", 0, 0, 0], ["Nb", "2c", "1/3", "2/3", 0.25], ["O", "4f", "1/3", "2/3", 0.6232]], "relaxed_in": "r²SCAN", "starting_structure": "a measured one from the Crystallography Open Database"}, "values": {"formation_energy_with_its_atom_put_in_its_element_eV": 3.79, "the_same_with_no_atom_moved_eV": 5.69, "element_as": "bcc Nb (space group Im-3m)", "change_of_net_moment_muB": 1.0}, "ground_state": {"method": "r²SCAN", "program": "dft", "energy_above_hull_meV_per_atom": 0, "magnetic_order": "none"}, "notes_on_the_results": {"notes": ["Relaxing moves the nearest atoms: 6 O by 0.13 Å outwards on average.", "The crystal's gap in r²SCAN is 1.84 eV, and the vacancy leaves 4.0 empty states in it, about 0.6 eV above the valence band (from 0.3 to 0.8 eV in this cell), and 1.0 empty states in it, about 1.2 eV above the valence band.", "Many real oxides, nitrides and halides trap a hole on one or two anions beside a cation's vacancy, and a functional without exact exchange tends to spread it. So such a vacancy's empty levels may lie much deeper in the gap, and nothing here shows that it is a shallow acceptor.", "A learned potential (PET-OMat) gave DFT its first guess, and found no other low minimum by pushing the atoms around this vacancy. Five further starting structures for DFT had a new bond or two between the vacancy's anions. One of those gave the lowest form, though those anions moved apart again. Also relaxed: the same site from a starting structure with bonded anions, 0.06 eV higher (its largest move is O's 0.17 Å); the same site from its first guess, 0.11 eV higher (its largest move is O's 0.16 Å)."]}, "run_times": {"this_property": ["The learned potential PET-OMat, relaxations of a supercell with a vacancy (95 atoms, 1 defect position): 54 s on 16 vCPUs (AMD EPYC).", "r²SCAN relaxation in a fixed cell, 13 runs (2×2×2 k-mesh): from 29 s (96 atoms, 5 steps) to 75 s (95 atoms, spin-polarised, 6 steps) on 16 vCPUs (AMD EPYC), summing to 12 min.", "r²SCAN single point, 17 runs (95 atoms, spin-polarised): from 29 s (2×2×2 k-mesh) to 1.7 min (3×3×3 k-mesh) on 16 vCPUs (AMD EPYC), summing to 14 min.", "r²SCAN single point, 2 runs (8 atoms): 6 s (96 k-points) and 6 s (324 k-points) on 4 vCPUs (AMD EPYC).", "Together these used 7.1 vCPU-hours.", "Its runs, timed or not, include those on the perfect crystal, but not any shared ones behind its element's energy."]}}